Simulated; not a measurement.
{"material": "amorphous Hf₆₉Ta₃₁ oxide", "nominal_atomic_percent": {"Hf": 21.87, "O": 68.3, "Ta": 9.83}, "how_its_cells_were_made": "The learned potential PET-MAD-S 1.6 cooled 6 melts of about 101 atoms (starting temperature 4400 to 4500 K) at 97 to 99 K/ps, with its pressure corrected to DFT's, to 45% of their starting temperature, and then to 300 K in a few ps. VASP, in r²SCAN+rVV10 without spin, then relaxed each glass's atoms and volume at 0 K. Springs kept the hot anions from pairing. So fast a quench leaves more disorder than a real glass has, and the composition may really crystallise or unmix.", "cell": "Number 3 of 6. One cell's values scatter about the glass's.", "atoms_in_the_cell": {"Hf": 22, "O": 69, "Ta": 10}, "structure": {"method": "A learned potential's quench, last relaxed in r²SCAN+rVV10 by our DFT code.", "cubic_cell_side_angstrom": 10.79, "positions_angstrom": {"Hf": [[0.69, 4.48, 7.1], [5.59, 7.87, 5.09], [3.05, 3.88, 9.41], [5.06, 4.83, 3.64], [1.61, 7.79, 6.93], [4.47, 5.28, 6.81], [10.41, 3.41, 4.09], [10.58, 10.4, 10.08], [7.75, 8.51, 10.46], [7.32, 1.46, 4.05], [6.02, 2.69, 9.38], [8.47, 8.39, 3.27], [9.24, 1.6, 7.13], [4.9, 6.39, 0.71], [7.26, 0.69, 0.93], [8.26, 5.55, 5.36], [6.28, 0.18, 7.33], [2.08, 5.12, 1.79], [5.01, 9.67, 2.31], [2.1, 9.0, 1.32], [0.63, 7.03, 3.98], [3.82, 0.64, 9.98]], "O": [[3.17, 3.69, 3.14], [7.69, 8.35, 5.46], [0.85, 8.44, 10.55], [1.03, 6.17, 5.84], [0.56, 6.52, 8.34], [4.32, 9.6, 9.15], [6.95, 2.72, 0.45], [6.13, 0.51, 2.65], [4.23, 2.65, 10.5], [8.66, 4.34, 3.55], [6.3, 5.22, 1.74], [5.89, 0.74, 10.29], [6.8, 4.65, 9.69], [4.22, 6.3, 5.02], [4.94, 1.32, 8.15], [2.66, 4.63, 7.37], [10.49, 0.19, 8.06], [5.88, 6.78, 7.06], [3.91, 5.86, 2.39], [9.0, 1.99, 5.17], [10.5, 8.75, 3.37], [3.47, 7.19, 7.79], [0.45, 5.71, 0.32], [4.54, 3.69, 5.42], [2.21, 9.81, 6.94], [2.74, 1.21, 6.17], [8.63, 10.43, 10.71], [3.35, 5.48, 10.7], [6.56, 5.97, 4.43], [1.79, 10.64, 9.47], [5.91, 7.36, 9.96], [10.49, 8.57, 6.62], [7.07, 9.04, 8.41], [6.19, 0.89, 5.54], [3.39, 1.01, 3.87], [9.48, 4.03, 8.72], [0.64, 5.02, 3.22], [7.26, 4.47, 6.87], [5.23, 9.25, 6.66], [4.81, 4.1, 8.41], [0.15, 1.84, 3.01], [3.54, 10.54, 1.01], [1.4, 3.39, 5.2], [4.02, 8.12, 1.22], [1.67, 7.19, 2.22], [6.35, 3.19, 3.42], [0.7, 0.07, 4.95], [4.24, 9.3, 4.24], [8.33, 1.98, 2.27], [1.91, 9.94, 3.07], [0.38, 2.35, 7.23], [9.26, 4.13, 0.86], [8.63, 6.65, 7.19], [8.68, 7.91, 1.34], [1.96, 8.3, 5.01], [8.75, 10.49, 3.35], [1.55, 3.42, 0.72], [6.35, 8.33, 3.23], [10.38, 1.72, 10.28], [9.56, 8.71, 9.14], [8.38, 10.57, 6.76], [0.38, 10.42, 1.26], [8.68, 6.54, 9.85], [7.55, 1.81, 8.19], [9.84, 4.36, 5.88], [6.47, 9.47, 0.89], [2.56, 1.98, 8.76], [1.04, 4.09, 9.1], [9.38, 6.78, 4.2]], "Ta": [[10.57, 6.99, 9.96], [7.68, 3.81, 1.87], [10.71, 3.49, 10.55], [5.09, 8.16, 8.33], [3.08, 2.64, 4.74], [8.04, 5.18, 8.46], [10.75, 10.74, 3.16], [2.58, 10.26, 4.94], [1.55, 0.79, 7.71], [8.73, 8.67, 7.09]]}}, "density": {"method": "The volume that VASP's r²SCAN+rVV10 gave after the learned potential's quench.", "known_error": "It was 4% from the measured density (root mean square) in 45 oxide glasses and dense films.", "g_per_cm3": 9.04}, "thermal_conductivity": {"method": "Calculated by the harmonic theory of Allen and Feldman, in r²SCAN+rVV10 without spin, by our plane-wave PAW DFT code. That relaxed the cell's atoms again at its volume, to 0.003 eV/Å, and found its force constants by perturbation theory, at 500 eV and Γ. They were interpolated to 4×4×4 wavevectors, with the long-ranged forces of the Born charges. A mode's diffusivity sums its couplings to the others by the heat flux, and we gave that sum's delta function a Gaussian's standard deviation of 1.1 meV, which is four spacings of the lower half of the modes. The modes have Bose–Einstein statistics, and the structure is frozen at every temperature. Anharmonicity, the long free paths of sound waves, any electrons' heat and a film's interfaces are left out.", "known_error": "It usually reads low, and it failed its check on films. For about 55 bulk oxide glasses at room temperature, it gave a median 0.8 of the measured value, and 0.65 to 1.1 for eight in ten. About a quarter of those were measured as diffusivities, which we multiplied by our own heat capacities. For 19 oxide and nitride films the median was 0.8 too, but that range was 0.5 to 1.6, and it predicted the changes between one laboratory's films no better than assuming none. In–Zn and In–Ga–Zn oxides read 0.45 to 0.75, and no oxide of Hf or Zr could be checked. Other temperatures are nearly unchecked, and the cold values can be much lower still, as Si₃N₄'s was at 100 K.", "at_300_k_w_per_m_k": 0.836, "along_x_y_and_z_at_300_k_w_per_m_k": [0.851, 0.864, 0.793], "by_temperature_w_per_m_k": {"100 K": 0.414, "150 K": 0.569, "200 K": 0.686, "250 K": 0.773, "300 K": 0.836, "400 K": 0.917, "500 K": 0.962, "600 K": 0.99}}, "dielectric_response": {"method": "Perturbation theory in r²SCAN+rVV10 by our DFT code, on a shifted 2×2×2 mesh, with the ions' part from the harmonic modes at Γ. One soft mode can dominate that part in a cell.", "known_error": "These weren't themselves checked against measurements. In 356 oxide cells both constants were a median 2% above those of a method in VASP, whose static constant erred by about 25% against measured oxides. That one was 1.6 to 1.8 times too high for five of nine films with much La or Zr, and only 0.4 to 0.6 of the four highest measured constants, those of Nb₂O₅, SrTa₂O₆, LaLuO₃ and a bismuth borate.", "electronic_dielectric_constant": 4.46, "static_dielectric_constant": 19.6, "mean_born_charges_e": {"Hf": 5.2, "O": -2.51, "Ta": 5.85}}, "run_times": ["r²SCAN+rVV10 relaxation, perturbation theory with a field and Allen–Feldman sums in our DFT code (101 atoms): 668 s on 16 vCPUs (AMD EPYC)."]}